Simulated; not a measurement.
{"formula": "Sr2CuAgSb2", "space_group": "P-6m2", "property": "Bader charges", "method": {"name": "r²SCAN+rVV10, with Bader's analysis of the density", "program": "our DFT code", "known_error": "In our tests on over 100 crystals, our DFT code's and VASP's mean charges of an element differed by 0.01 e in the median, and by about 0.3 e at most, in perchlorates, where our DFT code's match a calculation with all the electrons."}, "notes": ["Sites are numbered by element in the order of the structure's list, and are given only where an element's atoms differ by 0.05 e or more.", "A Bader charge is not an oxidation state: in a salt it's usually smaller, and in an alloy it also counts how the atoms share the space.", "Our own script averages the atoms' charges, and gives any maximum of the density on a bond between two like atoms of a non-metal or metalloid to those atoms.", "The values leave out spin–orbit coupling.", "The remaining notes are on the crystal's structure and ground state.", "With spin–orbit coupling a gap in r²SCAN+rVV10 is usually too narrow, so it needn't be nearer the real one than the gap without."], "caution": "The crystal's structure or ground state is in some doubt; see the notes after the results.", "values": {"mean_charges_e": {"Sr": 1.43, "Cu": -0.22, "Ag": -0.43, "Sb": -1.1}, "charges_of_unlike_sites_e": {"Sb1": -0.99, "Sb2": -1.2}, "mean_basin_volumes_Å3": {"Sr": 19.9, "Cu": 20.9, "Ag": 25.1, "Sb": 38.0}}, "structure": {"cell": {"a": 4.641, "c": 8.671}, "sites": [["Sr", "2g", 0, 0, 0.248], ["Cu", "1c", "1/3", "2/3", 0], ["Ag", "1f", "2/3", "1/3", 0.5], ["Sb", "1d", "1/3", "2/3", 0.5], ["Sb", "1e", "2/3", "1/3", 0]], "relaxed_in": "r²SCAN+rVV10", "starting_structure": "a calculated one from the Open Quantum Materials Database"}, "ground_state": {"method": "r²SCAN+rVV10", "program": "our DFT code", "energy_above_hull_meV_per_atom": 21, "magnetic_order": "none"}, "notes_on_the_results": {"notes": ["The remaining notes are on the crystal's structure and ground state.", "The crystal's relaxation began in space group P3m1 with 6 atoms in the primitive cell, and ended within 0.03 Å of the higher symmetry of space group P-6m2.", "In r²SCAN+rVV10, a gap as narrow as this crystal's is often half the real one, or less."]}, "run_times": {"this_property": ["Our DFT code, r²SCAN+rVV10 single point with Bader charges (6 atoms, 288 k-points): 26 s on 4 vCPUs (AMD EPYC)."]}}